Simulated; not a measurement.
{"formula": "Ni3Zn2Ge", "space_group": "P-3m1", "property": "electric field gradients and quadrupole couplings", "method": {"name": "r²SCAN", "program": "our DFT code", "known_error": "In our tests on 74 crystals, 83 quadrupole couplings of various elements lay typically 10% from the measured ones, and within 25% four times in five, though small ones can be far off."}, "notes": ["The gradients are for atoms at rest. Vzz is the tensor's principal value of largest size. A coupling is the size of eQVzz/h, for the isotope's tabulated quadrupole moment Q (Stone, IAEA, INDC(NDS)-0833, 2021). A site's number counts its element's sites in the structure's order."], "caution": "Some of these results are doubtful; see the notes after them.", "values": {"sites": {"Ni1": {"Vzz_1e21_V_per_m2": 2.35, "asymmetry": 0.0, "isotope": "61Ni", "quadrupole_coupling_size_MHz": 9.22, "highest_NQR_line_MHz": 4.61}, "Ni2": {"Vzz_1e21_V_per_m2": -1.31, "asymmetry": 0.0, "isotope": "61Ni", "quadrupole_coupling_size_MHz": 5.13, "highest_NQR_line_MHz": 2.56}, "Zn": {"Vzz_1e21_V_per_m2": -0.12, "asymmetry": 0.0, "Vzz_axis": "along c (towards a neighbouring Ni)", "isotope": "67Zn", "quadrupole_coupling_size_MHz": 0.351, "highest_NQR_line_MHz": 0.105}, "Ge": {"Vzz_1e21_V_per_m2": 2.06, "asymmetry": 0.0, "isotope": "73Ge", "quadrupole_coupling_size_MHz": 9.78, "highest_NQR_line_MHz": 1.63}}}, "structure": {"cell": {"a": 4.045, "c": 4.972}, "sites": [["Ni", "1a", 0, 0, 0], ["Ni", "2d", "1/3", "2/3", 0.3515], ["Zn", "2d", "1/3", "2/3", 0.8524], ["Ge", "1b", 0, 0, 0.5]], "relaxed_in": "r²SCAN", "starting_structure": "a calculated one from the Alexandria database"}, "ground_state": {"method": "r²SCAN", "program": "our DFT code", "energy_above_hull_meV_per_atom": 15, "magnetic_order": "none"}, "notes_on_the_results": {"notes": ["At Zn, a coarser mesh of k-points changes the gradient by 20%.", "The gradient at Ni1 and Ni2 is less sure than the known error says. In our repeats of gradients over 0.3 × 10²¹ V/m² that passed our other checks, our DFT code's and VASP's sizes differed by over a quarter at 17 of 48 sites of Ni and 12 of 44 of Ir, against 4% of all others.", "At Ni1, Ni2 and Ge, a coarser mesh of k-points may change the gradient by up to a quarter, or by 0.04 × 10²¹ V/m² where it is small."]}, "run_times": {"this_property": ["Our DFT code, r²SCAN single point with electric field gradients (6 atoms, 6,174 k-points): 20 s on 16 vCPUs (AMD EPYC).", "Our DFT code, r²SCAN single point with electric field gradients (6 atoms, 3,159 k-points): 33 s on 4 vCPUs (AMD EPYC).", "Together these used 7.5 vCPU-minutes."]}}